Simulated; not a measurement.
{"formula": "Ca2P2Se6", "space_group": "P2_1/c", "property": "phonon spectrum", "method": {"name": "harmonic phonons by finite displacements in r²SCAN", "program": "The DFT code for the forces and phonopy 4.13 for the interpolation, with our own scripts for the force constants and sums", "known_error": "In our tests of r²SCAN on insulators without moments, the highest optical frequency at Γ, without any longitudinal shift, was typically 1.3% from the measured one (91 crystals) and the entropy at 298 K 1.2% (62), with nine in ten within about 6 and 4%, but one soft polar mode was 30% too low."}, "notes": ["The force constants are from frozen waves at 8 distinct wavevectors, on a superlattice that is at least 13 Å across.", "The LO–TO splitting is from Born charges and ε∞ found by perturbation theory with r²SCAN.", "The sums over the modes are given whether or not the crystal survives to each temperature, and leave out anharmonicity and thermal expansion.", "An instability between the calculated wavevectors could be missed, as could a weak one to a uniform strain.", "The Debye temperature is that of a Debye spectrum with the same mean frequency, and can lie far from the usual one, which rests on the sound waves.", "The dispersion's lines are in the reciprocal axes of the conventional cell, and run from Γ up to the wave that doubles the primitive cell. A point with * is interpolated, which is least sure for the lowest branches, and can make a real mode imaginary. At ζ = 0 the longitudinal modes have their shift for that direction.", "Wavevectors q are in the reciprocal axes of the conventional cell.", "The remaining notes are on the crystal's structure and ground state.", "The gap in r²SCAN is typically 20 to 30% too narrow, by our tests."], "caution": "The crystal's structure or ground state is in some doubt; see the notes after the results.", "structure": {"cell": {"a": 6.897, "b": 7.575, "c": 11.697, "beta": 124.04}, "sites": [["Ca", "4e", 0.2145, 0.1154, 0.2529], ["P", "4e", 0.1289, 0.6064, 0.0636], ["Se", "4e", 0.0947, 0.1898, 0.9352], ["Se", "4e", 0.2737, 0.7011, 0.9493], ["Se", "4e", 0.3877, 0.0127, 0.7631]], "relaxed_in": "r²SCAN", "starting_structure": "a measured one from the Crystallography Open Database"}, "values": {"has_imaginary_modes": false, "highest_frequency_cm-1": 485, "optical_frequencies_at_gamma_cm-1": [41, 51, 61, 65, 69, 73, 77, 79, 85, 86, 91, 91, 95, 96, 103, 105, 106, 107, 107, 116, 117, 122, 128, 130, 130, 132, 134, 134, 141, 145, 151, 151, 153, 156, 157, 163, 165, 170, 177, 183, 183, 190, 196, 222, 224, 299, 304, 448, 454, 458, 458, 462, 469, 469, 476, 481, 485], "frequencies_at_zone_boundary_cm-1": {"q = (0, 0, 1/2)": [33, 33, 39, 39, 54, 54, 59, 59, 71, 71, 75, 75, 88, 88, 94, 94, 99, 99, 106, 106, 114, 114, 119, 119, 127, 127, 129, 129, 137, 137, 145, 145, 149, 149, 151, 151, 160, 160, 165, 165, 175, 175, 180, 180, 195, 195, 223, 223, 304, 304, 452, 452, 456, 456, 467, 467, 476, 476, 484, 484], "q = (0, 1/2, 1/2)": [39, 39, 49, 49, 51, 51, 62, 62, 73, 73, 77, 77, 79, 79, 95, 95, 103, 103, 106, 106, 111, 111, 123, 123, 126, 126, 129, 129, 134, 134, 139, 139, 143, 143, 159, 159, 160, 160, 166, 166, 167, 167, 183, 183, 198, 198, 224, 224, 303, 303, 452, 452, 456, 456, 470, 470, 474, 474, 485, 485], "q = (1/2, 0, 0)": [42, 44, 50, 54, 56, 59, 63, 67, 67, 73, 76, 79, 80, 85, 87, 92, 94, 98, 105, 105, 106, 112, 118, 120, 121, 123, 126, 126, 133, 140, 142, 142, 148, 151, 153, 161, 161, 161, 167, 173, 176, 177, 185, 189, 190, 194, 222, 223, 298, 308, 453, 454, 456, 461, 466, 470, 470, 472, 483, 485], "q = (1/2, 1/2, 1/2)": [42, 42, 51, 51, 56, 56, 61, 61, 74, 74, 77, 77, 83, 83, 86, 86, 93, 93, 103, 103, 104, 104, 120, 120, 126, 126, 132, 132, 132, 132, 141, 141, 156, 156, 161, 161, 162, 162, 172, 172, 174, 174, 185, 185, 192, 192, 223, 223, 303, 303, 459, 459, 460, 460, 465, 465, 473, 473, 484, 484], "q = (1/2, 1/2, 0)": [44, 44, 55, 55, 61, 61, 63, 63, 68, 68, 75, 75, 81, 81, 86, 86, 91, 91, 102, 102, 112, 112, 119, 119, 126, 126, 130, 130, 132, 132, 144, 144, 156, 156, 156, 156, 164, 164, 169, 169, 176, 176, 181, 181, 195, 195, 223, 223, 303, 303, 454, 454, 460, 460, 467, 467, 472, 472, 485, 485], "q = (0, 1/2, 0)": [45, 45, 48, 48, 56, 56, 63, 63, 66, 66, 74, 74, 83, 83, 87, 87, 100, 100, 110, 110, 111, 111, 121, 121, 125, 125, 128, 128, 134, 134, 142, 142, 147, 147, 156, 156, 160, 160, 166, 166, 169, 169, 180, 180, 200, 200, 224, 224, 304, 304, 450, 450, 460, 460, 470, 470, 473, 473, 485, 485], "q = (1/2, 0, 1/2)": [45, 45, 49, 49, 60, 60, 66, 66, 66, 66, 77, 77, 82, 82, 89, 89, 101, 101, 103, 103, 104, 104, 118, 118, 125, 125, 134, 134, 136, 136, 136, 136, 148, 148, 160, 160, 162, 162, 166, 166, 181, 181, 183, 183, 195, 195, 222, 222, 302, 302, 458, 458, 461, 461, 463, 463, 472, 472, 484, 484]}, "dispersion_cm-1": {"(ζ, 0, 0)": {"ζ = 0": [0, 0, 0, 41, 51, 62, 65, 69, 73, 77, 79, 85, 86, 91, 91, 95, 97, 103, 105, 106, 107, 111, 116, 117, 128, 130, 130, 131, 134, 134, 136, 141, 145, 151, 151, 153, 157, 163, 165, 168, 170, 178, 183, 183, 196, 201, 222, 224, 303, 304, 453, 454, 458, 459, 462, 469, 473, 476, 481, 485], "ζ = 1/4*": [22, 31, 46, 49, 55, 55, 65, 65, 69, 74, 75, 78, 82, 87, 92, 93, 95, 102, 105, 105, 108, 111, 116, 118, 126, 127, 127, 128, 137, 139, 139, 142, 145, 150, 154, 155, 159, 164, 164, 174, 174, 177, 181, 184, 194, 199, 222, 223, 301, 305, 453, 456, 456, 460, 465, 469, 472, 474, 482, 485], "ζ = 1/2": [42, 44, 50, 54, 56, 59, 63, 67, 67, 73, 76, 79, 80, 85, 87, 92, 94, 98, 105, 105, 106, 112, 118, 120, 121, 123, 126, 126, 133, 140, 142, 142, 148, 151, 153, 161, 161, 161, 167, 173, 176, 177, 185, 189, 190, 194, 222, 223, 298, 308, 453, 454, 456, 461, 466, 470, 470, 472, 483, 485]}, "(0, ζ, 0)": {"ζ = 0": [0, 0, 0, 41, 51, 61, 65, 69, 73, 77, 79, 85, 86, 91, 91, 95, 96, 103, 105, 106, 107, 107, 116, 117, 122, 128, 131, 132, 133, 134, 139, 141, 145, 151, 151, 157, 157, 159, 163, 168, 170, 177, 183, 183, 190, 212, 222, 224, 299, 311, 448, 454, 458, 459, 469, 469, 469, 476, 481, 485], "ζ = 1/4*": [24, 26, 38, 45, 55, 61, 63, 64, 70, 75, 77, 79, 81, 84, 91, 96, 98, 100, 102, 105, 112, 112, 118, 122, 126, 127, 128, 130, 133, 133, 139, 146, 147, 148, 150, 155, 159, 160, 165, 167, 167, 175, 181, 182, 193, 209, 223, 224, 300, 308, 448, 452, 459, 460, 470, 470, 470, 475, 483, 485], "ζ = 1/2": [45, 45, 48, 48, 56, 56, 63, 63, 66, 66, 74, 74, 83, 83, 87, 87, 100, 100, 110, 110, 111, 111, 121, 121, 125, 125, 128, 128, 134, 134, 142, 142, 147, 147, 156, 156, 160, 160, 166, 166, 169, 169, 180, 180, 200, 200, 224, 224, 304, 304, 450, 450, 460, 460, 470, 470, 473, 473, 485, 485]}, "(0, 0, ζ)": {"ζ = 0": [0, 0, 0, 41, 51, 61, 65, 69, 73, 77, 79, 85, 86, 91, 91, 95, 96, 103, 105, 106, 107, 116, 117, 117, 128, 130, 131, 132, 134, 134, 141, 145, 149, 151, 151, 153, 157, 163, 163, 165, 170, 178, 183, 183, 192, 196, 222, 224, 303, 304, 448, 454, 458, 459, 462, 469, 475, 476, 481, 485], "ζ = 1/4*": [19, 21, 29, 40, 53, 53, 65, 66, 72, 74, 76, 82, 87, 90, 92, 93, 97, 101, 105, 106, 112, 115, 118, 118, 127, 128, 130, 132, 133, 137, 142, 147, 149, 149, 151, 152, 159, 160, 164, 166, 171, 179, 180, 182, 193, 196, 222, 223, 303, 304, 449, 454, 456, 458, 464, 469, 475, 476, 482, 485], "ζ = 1/2": [33, 33, 39, 39, 54, 54, 59, 59, 71, 71, 75, 75, 88, 88, 94, 94, 99, 99, 106, 106, 114, 114, 119, 119, 127, 127, 129, 129, 137, 137, 145, 145, 149, 149, 151, 151, 160, 160, 165, 165, 175, 175, 180, 180, 195, 195, 223, 223, 304, 304, 452, 452, 456, 456, 467, 467, 476, 476, 484, 484]}}, "density_of_states": {"bin_width_cm-1": 25, "percent_of_modes": [0, 5, 12, 13, 11, 14, 13, 8, 4, 0, 0, 0, 3, 0, 0, 0, 0, 0, 12, 4]}, "mean_frequency_cm-1": 185, "mean_frequency_by_element_cm-1": {"Ca": 137, "P": 387, "Se": 133}, "debye_temperature_of_the_mean_frequency_K": 354, "widest_gap_cm-1": 137, "branch_groups": [{"branches": 46, "range_cm-1": [0, 212], "kinetic_energy_percent": {"Se": 69, "Ca": 26}}, {"branches": 2, "range_cm-1": [222, 224], "kinetic_energy_percent": {"Se": 96}}, {"branches": 2, "range_cm-1": [298, 311], "kinetic_energy_percent": {"P": 61, "Se": 38}}, {"branches": 10, "range_cm-1": [448, 485], "kinetic_energy_percent": {"P": 86, "Se": 14}}], "zero_point_energy_meV_per_atom": 34.3, "vibrational_free_energy_meV_per_atom": {"50 K": 33, "100 K": 29, "200 K": 7, "298 K": -24, "600 K": -163, "1000 K": -405}, "vibrational_entropy_J_per_K_mol_atoms": {"50 K": 5.0, "100 K": 13.6, "200 K": 26.4, "298 K": 35.2, "600 K": 51.7, "1000 K": 64.3}, "isochoric_heat_capacity_J_per_K_mol_atoms": {"50 K": 8.8, "100 K": 15.8, "200 K": 20.9, "298 K": 22.8, "600 K": 24.3, "1000 K": 24.7}, "isochoric_specific_heat_at_298_K_J_per_g_K": 0.37, "mean_on_site_force_constant_N_per_m": {"Ca": 49, "P": 308, "Se": 117}, "rms_displacement_along_one_axis_at_298_K_Å": {"Ca": 0.134, "P": 0.099, "Se": 0.118}, "rms_displacement_along_one_axis_at_0_K_Å": {"Ca": 0.06, "P": 0.047, "Se": 0.047}, "rms_displacement_by_axis_at_298_K_Å": {"Ca": {"a": 0.131, "b": 0.12, "c": 0.141}, "P": {"a": 0.101, "b": 0.099, "c": 0.103}, "Se": {"a": 0.118, "b": 0.118, "c": 0.12}}}, "ground_state": {"method": "r²SCAN", "program": "dft", "energy_above_hull_meV_per_atom": 0, "magnetic_order": "none"}, "notes_on_the_results": {"notes": ["The optical frequencies at Γ are without the shift of the longitudinal modes, which takes none above the highest.", "The zone's boundary is listed only where a wave doubles the cell. The softest mode there has 77% of its kinetic energy on Se and 14% on Ca, and moves the atoms mostly along a.", "The remaining notes are on the crystal's structure and ground state.", "Learned potentials relaxed some other structures of this formula and put them higher, and DFT didn't calculate them, so one may still be lower."]}, "run_times": {"this_property": ["r²SCAN single point (20 atoms, 32 k-points): 31 s on 4 vCPUs (AMD EPYC).", "r²SCAN single point, 138 runs: from 13 s (20 atoms, 32 k-points) to 52 s (40 atoms, 16 k-points) on 16 vCPUs (AMD EPYC), summing to 64 min.", "r²SCAN DFPT permittivity and Born charges with their ground state (20 atoms, 36 k-points, further k-points of its own for the field's response): 62 s on 16 vCPUs (AMD EPYC).", "phonopy, phonon spectrum and thermal properties from given force constants (20 atoms): 4 s on 4 vCPUs (AMD EPYC).", "phonopy, phonon density of states from given force constants (20 atoms): 2 s on 4 vCPUs (AMD EPYC).", "phonopy, phonon dispersion from given force constants (20 atoms): 2 s on 4 vCPUs (AMD EPYC).", "Together these used 17 vCPU-hours."]}}